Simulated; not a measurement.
{"formula": "Ba2NpO5", "space_group": "C2/c", "property": "magnetic ground state among collinear orders", "method": {"name": "r²SCAN+U (U = 1 eV on Np)", "program": "dft", "known_error": "Our tests don't give its error for the magnetic order of a compound of Np or Pu, and it can choose the wrong order, or give one to a crystal that really has none."}, "notes": ["The moments are spins alone, and a site's is that within a sphere whose radius is about 0.4 of its atom's shortest bond.", "A label such as O2 counts that element's sites, in the structure's order.", "The values with spin–orbit coupling rest on a further run, with no atom moved and the spins started along c. All the others leave it out. A small change in an actinide's spin doesn't show that the coupling matters little.", "The moments on neptunium are the spins alone, without the orbital moment, which opposes the spin and is usually as large or larger. The real moments on neptunium, and their order, may be quite different, or they may vanish.", "With spin–orbit coupling a gap in r²SCAN+U is usually too narrow, so it needn't be nearer the real one than the gap without."], "caution": "Some of these results are doubtful; see the notes after them.", "values": {"magnetic_order": "antiferromagnetic", "kind_of_order_is_decided_in_this_method": true, "net_moment_μB_per_formula_unit": 0.0, "site_moments_μB": {"Np": [1.01, -1.01], "O2": [0.05, -0.05], "O3": [0.05, -0.05]}, "with_spin_orbit": {"sizes_of_spin_moments_μB": {"Np": 0.92}}, "without_it_on_the_same_k_points": {"sizes_of_spin_moments_μB": {"Np": 1.01}}, "list_of_orders": [{"order": "spins opposed in all of the Np–Np pairs at 4.22 Å, none at 5.97 Å, all at 6.78 Å and none at 6.81 Å", "energy_meV_per_magnetic_atom": -1.9}, {"order": "spins opposed in all of the Np–Np pairs at 4.22 Å, all at 5.97 Å, half at 6.78 Å and half at 6.81 Å", "energy_meV_per_magnetic_atom": -1.9}, {"order": "the ground state's order (spins opposed in all of the Np–Np pairs at 4.22 Å, none at 5.97 Å, none at 6.78 Å and all at 6.81 Å)", "energy_meV_per_magnetic_atom": -1.9}, {"order": "spins opposed in half of the Np–Np pairs at 4.22 Å, none at 5.97 Å, all at 6.78 Å and half at 6.81 Å", "energy_meV_per_magnetic_atom": -0.9}, {"order": "parallel spins", "energy_meV_per_magnetic_atom": 0}]}, "structure": {"cell": {"a": 12.176, "b": 5.971, "c": 8.443, "beta": 109.88}, "sites": [["Ba", "8f", 0.1666, 0.4651, 0.3317], ["Np", "4a", 0, 0, 0], ["O", "4e", 0, 0.1106, 0.25], ["O", "8f", 0.1279, 0.2198, 0.0335], ["O", "8f", 0.1288, 0.2358, 0.5926]], "relaxed_in": "r²SCAN+U (U = 1 eV on Np)", "starting_structure": "a calculated one from the Alexandria database"}, "ground_state": {"method": "r²SCAN+U", "program": "dft", "energy_above_hull_meV_per_atom": 0}, "notes_on_the_results": {"notes": ["By their coarse meshes of k-points, the list's energies can be several meV off.", "Spins are opposed in all of the Np–Np pairs at 4.22 Å and in none at 5.97 Å. The spins form alternating (001) layers, 4.0 Å apart. The pairs that O bridges at over 140° are Np–O–Np at 4.22 Å (145°), all opposed.", "This is the lowest state found from nine collinear starts. The list's distances and energies, per Np, are from rougher runs with fewer k-points, on the structure relaxed from parallel spins. With the full k-points, and relaxed only where that promised a gain, this state lies 1.9 meV per Np below parallel spins. Relaxing this order promised next to no gain, so its structure is the one to which the parallel start relaxed. The list leaves out further states, from −0.9 up.", "The electrons with a U may settle in several states, and this is the lowest that a search found in this cell."]}}